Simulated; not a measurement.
{"formula": "TlLaCl4", "space_group": "Pnma", "property": "orbital make-up of the electronic states", "method": {"name": "r²SCAN+rVV10, with Löwdin's projections of the states", "program": "our DFT code", "known_error": "In our tests on 61 crystals, our DFT code and VASP agreed within 0.05 eV on a centre and 1 point on a share nine times in ten, but another choice of orbitals often changes a share by 10 to 60% of itself, and typically moves a centre by 0.1 eV, or by 0.3 for an early metal's d and 0.7 for a metal's p."}, "notes": ["Our DFT code projects the states on free atoms' orbitals, made orthogonal by Löwdin's method, and our own script averages over energy, so counts and shares are approximate.", "A shell's centre is the mean energy of the middle 80% of its filled states, over all its element's atoms, and its marks are the means around their 10% and 90% points. Its count includes its share of the bonds, so a formally empty shell has one too.", "Energies are from the valence-band top, and states are counted down to −12 eV, or −17 for Tl 6s, Tl 6p, La 5d and Cl 3p. A shell may have gaps between its marks, so its centre is a mean and needn't be a level. Weight in a distant band can pull a mark far out, and the centre too.", "The shares of the highest filled and the lowest empty state are means over any states that are degenerate with them. Those within 0.3 eV can differ, since a flatter band nearby can outweigh that state.", "The rest of the states lies in shells that aren't named, such as most elements' outer s, or in no orbital, as between the atoms. Most metals' empty p shells aren't projected on, so their neighbours' counts and shares take in part of that weight.", "The d shell of La is wide enough to take in part of the neighbours' states, so its weight in the filled states can be too high.", "The f shell of La is empty in the free atom, so its count is mixed in from other states, and its weight in the filled states depends much on the projection.", "r²SCAN puts the empty f levels of La too low, so their share of the lowest empty states can be too high.", "These states are calculated without spin–orbit coupling, which would split Tl 6p.", "The remaining notes are on the crystal's structure and ground state.", "Without spin–orbit coupling, the gap in r²SCAN+rVV10 of a halide of Tl or Pb is typically about 10% too narrow."], "structure": {"cell": {"a": 7.677, "b": 4.36, "c": 19.158}, "sites": [["Tl", "4c", 0.2181, 0.25, 0.206], ["La", "4c", 0.2511, 0.25, 0.9398], ["Cl", "4c", 0.009, 0.25, 0.0632], ["Cl", "4c", 0.0867, 0.25, 0.8021], ["Cl", "4c", 0.0971, 0.25, 0.3619], ["Cl", "4c", 0.1431, 0.25, 0.5394]], "relaxed_in": "r²SCAN+rVV10", "starting_structure": "a calculated one from the Alexandria database"}, "values": {"filled_shells": {"Tl 6s": {"electrons_per_atom": 1.9, "centre_eV": -2.92, "lower_mark_eV": -4.6, "upper_mark_eV": -0.4}, "Tl 6p": {"electrons_per_atom": 0.8, "centre_eV": null, "lower_mark_eV": null, "upper_mark_eV": -1.4}, "La 5d": {"electrons_per_atom": 1.5, "centre_eV": null, "lower_mark_eV": null, "upper_mark_eV": -1.9}, "La 4f": {"electrons_per_atom": 0.2, "centre_eV": -2.12, "lower_mark_eV": -3.3, "upper_mark_eV": -0.9}, "Cl 3p": {"electrons_per_atom": 5.4, "centre_eV": -2.31, "lower_mark_eV": -3.8, "upper_mark_eV": -1.1}}, "shares_within_0.3_eV_of_the_valence_band_top_percent": {"Cl 3p": 61, "Tl 6s": 34, "Tl 6p": 1, "La 4f": 1, "La 5d": 1, "the rest": 1}, "shares_within_0.3_eV_of_the_conduction_band_bottom_percent": {"La 4f": 96, "La 5d": 2, "Cl 3p": 1, "the rest": 1}, "shares_of_the_highest_filled_state_percent": {"Cl 3p": 62, "Tl 6s": 35, "La 4f": 1, "Tl 6p": 1, "the rest": 1}, "shares_of_the_lowest_empty_state_percent": {"La 4f": 90, "La 5d": 4, "Tl 6p": 3, "Cl 3p": 1, "the rest": 2}}, "ground_state": {"method": "r²SCAN+rVV10", "program": "our DFT code", "energy_above_hull_meV_per_atom": 0, "magnetic_order": "none"}, "notes_on_the_results": {"notes": ["Part of Tl 6p lies far down, among the s bands, which pull its lower mark down to −14.7 eV, and can pull its centre too, which comes out at −5.08 eV, so neither is given as a value.", "Part of La 5d lies far down, among the s bands, which pull its lower mark down to −14.5 eV, and can pull its centre too, which comes out at −4.57 eV, so neither is given as a value."]}, "run_times": {"this_property": ["Our DFT code, r²SCAN+rVV10 single point with density of states (24 atoms, 72 k-points, 312-point k-mesh for the density of states): 92 s on 16 vCPUs (Intel Xeon)."]}}